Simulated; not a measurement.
{"step": "CH2NC* → CH2* + CN*", "face": "NiSi(111)", "about": "Part of a network of reactions for the thermal atomic layer deposition of NiSi on itself. The slab was cut from the crystal at rev-vdW-DF2's lattice (a = 5.156, b = 3.364, c = 5.600 Å), and is 8.2 Å thick, with its lowest 57% of atoms held and Ni and Si outermost. In rev-vdW-DF2 it had the lowest surface energy, by only 1 to 3%, of 39 endings of 9 low-index faces that aren't polar, each in its smallest cell, at chemical potentials midway between those of the film's equilibria with its two neighbouring solids. In rev-vdW-DF2's tests of this slab with Cl, CO and an adatom, a finer k-mesh than the energies' moved an energy of adsorption by up to 0.01 eV (0.8%), a wider cell (where the site was the same) by 0.009 eV (0.7%), and more held layers by 0.03 eV (2.3%), where the percentages are of those energies' mean size.", "method": "Plane-wave PAW DFT in our DFT code. rev-vdW-DF2 made the structures and vibrations, from starts that learned potentials proposed, and r²SCAN+rVV10, optB88-vdW and RPBE are single points on those structures. optB88-vdW is close kin to rev-vdW-DF2, so their agreement shows little, and RPBE has no dispersion, so it binds large fragments too weakly. A star marks what is adsorbed. Each fragment is alone in its cell on a clean face, where a film that grows is crowded and rough. Energies are electronic, with no zero-point energy unless they say so. The slab is Ni42Si48, with its lowest 51 atoms held, in a cell of 1.16 nm² by 25 Å, with a dipole correction. Its k-mesh is 2×2 shifted for structures and 3×3 shifted for energies, which are extrapolated from a Gaussian smearing of 0.2 eV. Each energy had a search for lower electronic states. rev-vdW-DF2's also tested for a magnet, and the other methods have spin only where it found one. Wavenumbers are with the slab held still, so by the reduced mass the stretch of a bond to one of its atoms is too low, by up to about half where that atom is much the lighter. Reactants and products are each at their lowest found, and apart, from runs that aren't among those timed here. Atoms count as bonded within 1.22 times the sum of their covalent radii plus 0.1 Å, and hollows of different stacking aren't told apart.", "search": "The learned potential PET-MAD began 18 scans and 40 guesses with the bonds half made, and refined the lowest, which it also tried at 24 other places. Another learned potential climbed from 32 copies of the lowest tops. DFT tried 2 of the lowest paths, and a lower one may exist. Moves between sites and conformers are taken to be faster than the step. One calculator jumped between all these structures, which is the likely cause of any warning on its trajectory's energy.", "known_errors": ["Against 15 barriers of small molecules on Ru, Rh, Ir and NiAl, derived from measurements (three are those of functionals that match molecular beams, one of them RPBE), the mean absolute error was 0.41 eV (46% of the mean size) in rev-vdW-DF2, 0.50 (55%) in r²SCAN+rVV10, 0.35 (39%) in optB88-vdW and 0.16 (18%) in RPBE. On average rev-vdW-DF2 put the 7 from the gas 0.56 eV (77%) too low, the 5 splittings on the surface 0.29 eV (31%) too low and the 3 recombinations 0.28 eV (22%) too high. In rev-vdW-DF2, 29 differences between them of over 0.2 eV (0.87 on average) were 58% off, and 86% had the right sign. So rev-vdW-DF2 missed our pass mark (0.2 eV and 25%, with differences under 50% off and 85% right in sign). RPBE met it. Trends between faces are barely tested. No measured case had a halogen, a precursor or a large ligand, or was on Mo or a silicide.", "A random 162 steps were searched again on PET-MAD alone, about three times as hard and from another seed. In rev-vdW-DF2 its top was over 0.1 eV lower (about 14% of a typical barrier) in 24, and that much higher in 11. Only 10 of the lower ones were converged saddles that lead to the products, and those were at most 0.5 eV lower.", "As a test of the program alone, VASP made r²SCAN+rVV10 single points on the same structures for 1099 steps of smaller fragments without spin. Its barriers differed from our DFT code's by a mean 0.004 eV (0.6% of their mean size), and by at most 0.03."], "outcome": "The top is a saddle that was converged on DFT's forces, with a negative curvature along its mode. DFT relaxations from its two sides gave the structures before and after it. Those could stop at 0.05 eV/Å, so either may be a shelf and no true minimum.", "top_above_the_reactants_eV": {"rev-vdW-DF2": 1.51, "r²SCAN+rVV10": 1.52, "optB88-vdW": 1.44, "RPBE": 1.52, "range": "0.08 eV, 5% of their mean size (0.08 eV without RPBE)"}, "reaction_energy_eV": {"rev-vdW-DF2": -0.3, "r²SCAN+rVV10": -0.4, "optB88-vdW": -0.32, "RPBE": -0.21, "range": "0.19 eV, 62% of their mean size (0.10 eV without RPBE)", "signs": "agree"}, "rates": {"about": "By transition-state theory, at kT/h over the highest in free energy of the top and the two sides, with no tunnelling, diffusion or count of equivalent paths. Where two fragments meet, a constant is per site, and is to be multiplied by both coverages. The adsorbate's atoms vibrate harmonically on a rigid slab, with imaginary modes and those under 50 cm⁻¹ raised to that, which understates the entropy of what is loosely bound.", "°C": [200, 300, 400], "forward": {"rev-vdW-DF2_zero_point_change_to_the_top_eV": -0.12, "rev-vdW-DF2_prefactor_over_the_top_at_300_°C_per_s": "2.7e+13", "log10_rate_constant_per_s": {"rev-vdW-DF2": [-1.5, 1.2, 3.1], "r²SCAN+rVV10": [-1.6, 1.1, 3.1], "optB88-vdW": [-0.7, 1.9, 3.7], "RPBE": [-1.5, 1.2, 3.1], "range": [0.9, 0.8, 0.6], "range_without_RPBE": [0.9, 0.8, 0.6]}}, "backward": {"rev-vdW-DF2_zero_point_change_to_the_top_eV": -0.06, "rev-vdW-DF2_prefactor_over_the_top_at_300_°C_per_s": "2.6e+13", "log10_rate_constant_per_s": {"rev-vdW-DF2": [-5.3, -2.0, 0.4], "r²SCAN+rVV10": [-6.5, -2.9, -0.4], "optB88-vdW": [-4.7, -1.5, 0.8], "RPBE": [-4.5, -1.3, 1.0], "range": [2.0, 1.6, 1.4], "range_without_RPBE": [1.8, 1.4, 1.2]}}}, "in_rev-vdW-DF2": {"apart": {"CH2NC*": "C to 1 Ni and 2 Si; N to 1 Si; C to 1 Si", "CH2*": "C to 2 Si", "CN*": "C to 1 Ni and 2 Si; N to 2 Si"}, "along_the_path": {"before": {"eV_against_the_top_on_the_structures_mesh": -1.25, "parting_N2–C3_Å": 1.48, "bonded": "C to 1 Ni and 1 Si; N to 1 Si; C to 1 Si"}, "top": {"eV_against_the_top_on_the_structures_mesh": 0.0, "parting_N2–C3_Å": 2.46, "bonded": "C to 1 Ni and 1 Si; N to 1 Si; C to 1 Si"}, "after": {"eV_against_the_top_on_the_structures_mesh": -0.76, "parting_N2–C3_Å": 3.48, "bonded": "C to 1 Ni and 1 Si (×2); N to 1 Si"}}, "at_the_top": {"bonds_to_the_slab_Å": {"C1–Ni(s)": [1.87], "C1–Si(s)": [1.93], "N2–Si(s)": [1.83], "C3–Si(s)": [1.8]}, "own_bonds_Å": {"C1–N2": 1.25, "C3–H4": 1.09, "C3–H5": 1.09}, "bader_charge_e": -2.15, "bader_charges_e": {"C1": 0.01, "N2": -1.44, "C3": -0.82, "H4": 0.06, "H5": 0.05}, "work_function_eV": {"clean": 4.92, "with_it": 4.77}, "d_band_centre_of_the_bonded_atoms_when_clean_eV": -2.02, "largest_move_of_a_slab_atom_Å": 0.96, "wavenumbers_cm-1": "229i 174 245 336 360 403 446 578 640 669 749 1332 1521 3023 3118", "structure_Å": "C1 0.00 0.00 0.59; N2 0.82 0.84 1.00; C3 2.72 -0.54 1.73; H4 3.36 -0.04 2.47; H5 1.90 -1.12 2.16; Si(s) -0.03 -1.76 -0.20; Ni(s) -1.66 0.08 -0.28; Si(s) 1.03 2.26 -0.14; Si(s) 3.21 -0.67 0.00"}}, "notes_on_the_results": {"doubts": ["The top moves an atom of the slab by 0.96 Å, so it doesn't simply lie on the face as that was cut."]}, "run_times": ["a search for a fragment's poses with the learned potential PET-MAD (95 atoms): 793 s on 16 vCPUs (AMD EPYC).", "a search for a step's saddles with the learned potential PET-MAD (95 atoms): 646 s on 16 vCPUs (AMD EPYC).", "rev-vdW-DF2 search for a saddle and its ends in our DFT code, with the learned potential PET-MAD choosing the steps (95 atoms): 750 s on 16 vCPUs (AMD EPYC).", "rev-vdW-DF2 relaxation of a slab in our DFT code (90 atoms): 40 s on 16 vCPUs (AMD EPYC).", "rev-vdW-DF2 single point on a slab in our DFT code, with a search for lower electronic states, 3 runs (90 to 95 atoms): 27 to 474 s each on 16 vCPUs (AMD EPYC).", "r²SCAN+rVV10 single point on a slab in our DFT code, with a search for lower electronic states, 2 runs (90 to 95 atoms): 126 to 221 s each on 16 vCPUs (AMD EPYC).", "optB88-vdW single point on a slab in our DFT code, with a search for lower electronic states, 2 runs (90 to 95 atoms): 44 to 71 s each on 16 vCPUs (AMD EPYC).", "RPBE single point on a slab in our DFT code, with a search for lower electronic states, 2 runs (90 to 95 atoms): 29 to 61 s each on 16 vCPUs (AMD EPYC, Intel Xeon).", "searches for saddles and their ends with a learned potential, and not DFT (95 atoms): 24 s on one shared H100.", "rev-vdW-DF2 force constants of an adsorbate by finite differences in our DFT code (95 atoms): 559 s on 16 vCPUs (AMD EPYC)."]}